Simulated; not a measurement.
{"fragment": "HCOOH", "formula": "CH2O2", "covered_by": "CO*, 8 in the cell, or 7.1 a nm²", "face": "Mo(110)", "about": "Part of a network of reactions for the thermal atomic layer deposition of Mo on itself. The slab was cut from the crystal at rev-vdW-DF2's lattice (a = 3.149 Å), and is 6.7 Å thick, with its lowest 50% of atoms held. In rev-vdW-DF2's tests of this slab with Cl, CO and an adatom, a finer k-mesh than the energies' moved an energy of adsorption by up to 0.03 eV (1.5%), a wider cell (where the site was the same) by 0.02 eV (0.8%), and more held layers by 0.02 eV (0.9%), where the percentages are of those energies' mean size. ", "method": "Plane-wave PAW DFT in our DFT code. rev-vdW-DF2 made the structures and vibrations, from starts that learned potentials proposed, and r²SCAN+rVV10, optB88-vdW and RPBE are single points on those structures. optB88-vdW is close kin to rev-vdW-DF2, so their agreement shows little. RPBE has no dispersion, so it binds large fragments too weakly, to the slab and to each other. A star marks what is adsorbed. Energies are electronic, with no zero-point energy unless they say so. PET-MAD ran with D3 dispersion. The slab is Mo64, with its lowest 32 atoms held, in a cell of 1.12 nm² by 22.5 Å, with a dipole correction. Its k-mesh is 2×2 shifted for structures and 3×3 for energies, which are extrapolated from a Gaussian smearing of 0.2 eV. Each energy had a search for lower electronic states. rev-vdW-DF2's also tested for a magnet, and the other methods have spin only where it found one. In a bond or a structure the slab's atoms are marked (s) and the layer's (l), and z is from the slab's highest atom under the layer alone. Atoms count as bonded within 1.22 times the sum of their covalent radii plus 0.1 Å, and hollows of different stacking aren't told apart. Wavenumbers are with the slab held still, so by the reduced mass the stretch of a bond to one of its atoms is too low, by up to about half where that atom is much the lighter. The layer is held still too, so the stretch of a heavy atom's bond to one of its light atoms can be several times too low. The layer's copies are spectators, and whatever the equation names is added to them. Every structure has that same count, which stay whole on the slab but are arranged anew, and its energy is taken against the layer alone, as its own search arranged it, which needn't be the lowest way. What is added can squeeze the spectators into the rest of a small cell, which can cost more than on a wide face at this coverage. Only a metal atom that is added, bare or in a complex, may bond to spectators, and not if one of its ligands is their like. Any other bond to one counts as another species, and so as another step. Whether such a layer would form, or last at a process's temperature, isn't tested here.", "the_layer_alone_in_rev-vdW-DF2": {"copies_by_their_bonds": {"C to 3 Mo": 8}}, "known_errors": ["Against 9 binding energies of H, O and small molecules on Ru, Rh and Ir, derived from measurements, the mean absolute error was 0.33 eV (29% of the mean size) in rev-vdW-DF2, 0.49 (43%) in r²SCAN+rVV10, 0.33 (29%) in optB88-vdW and 0.29 (25%) in RPBE. In rev-vdW-DF2, all of them were too strong. RPBE's error is mostly that of NH₃ and two alkanes, which it binds too weakly or not at all. In rev-vdW-DF2, 7 differences between them of over 0.2 eV (0.61 on average) were 25% off, and 100% had the right sign. So rev-vdW-DF2 missed our pass mark (0.2 eV and 25%, with differences under 50% off and 85% right in sign). Trends between faces are barely tested. No measured case had a halogen, a precursor or a large ligand, or was on Mo or a compound.", "That check is of clean faces. Among spectators only two values were checked, water's binding among O on Ru and CO's barrier to burning among O on Rh (with 0.44 of a layer, against the measured 0.5), and the mean absolute error was 0.18 eV (20% of the mean size) in rev-vdW-DF2, 0.33 (37%) in r²SCAN+rVV10, 0.18 (21%) in optB88-vdW and 0.27 (30%) in RPBE. These are too few for a pass.", "A lower arrangement may exist. A fragment that is no step's reactant has seldom had such a start.", "Of 161 random states and tops on covered faces, a search twice as long from another seed found one lower by over 0.1 eV for 29 (18%), by 1.12 eV at most, and only a higher one for 25. It found one for 1 of the 2 that had none.", "In 14 random cases with no spin in the narrower cells, VASP's r²SCAN+rVV10 gave the saddles' heights over their two ends within 0.008 eV of this program's on average (1.0% of their mean size), and 0.04 eV at worst."], "search": "The learned potential PET-MAD relaxed 72 starts, and then 32 changes to the lowest. Some were set aside, as it broke up (1 start). Another learned potential relaxed the lowest again. DFT relaxed 5 of the proposed structures.", "reaction": "HCOOH(g) → HCOOH*", "its_energy_eV": {"covered": {"rev-vdW-DF2": -1.42, "r²SCAN+rVV10": -1.73, "optB88-vdW": -1.56, "RPBE": -0.2, "range": "1.53 eV, 125% of their mean size (0.31 eV without RPBE)", "signs": "agree"}, "clean": {"rev-vdW-DF2": -1.69, "r²SCAN+rVV10": -1.93, "optB88-vdW": -1.72, "RPBE": -0.67}}, "rise_from_the_clean_face_eV": {"rev-vdW-DF2": 0.27, "r²SCAN+rVV10": 0.21, "optB88-vdW": 0.16, "RPBE": 0.47, "range": "0.31 eV, 112% of their mean size (0.11 eV without RPBE)", "signs": "agree"}, "in_rev-vdW-DF2": {"bonded": "O to 2 Mo; C to 3 Mo; O to 1 Mo", "bonded_on_the_clean_face": "O to 2 Mo; C to 1 Mo; O to 1 Mo", "bonds_to_the_slab_Å": {"O1–Mo(s)": [2.09, 2.28], "C2–Mo(s)": [2.4, 2.56, 2.56], "O4–Mo(s)": [2.16]}, "own_bonds_Å": {"O1–C2": 1.4, "C2–H3": 1.1, "C2–O4": 1.44, "O4–H5": 1.0}, "bader_charge_e": -0.81, "bader_charges_e": {"O1": -1.06, "C2": 0.58, "H3": 0.11, "O4": -1.06, "H5": 0.62}, "work_function_eV": {"the_layer_alone": 6.35, "with_it": 5.87}, "wavenumbers_cm-1": "146 174 230 342 366 422 568 768 820 930 1101 1204 1248 2969 3180", "to_the_nearest_spectators_Å": ["H5–O(l) 1.81", "H3–O(l) 2.43", "O4–O(l) 2.82"], "structure_Å": "O1 0.00 0.00 1.54; C2 1.39 0.00 1.71; H3 1.70 -0.69 2.51; O4 1.83 1.34 2.04; H5 1.11 1.86 2.50; Mo(s) 0.13 -1.20 -0.17; Mo(s) -0.79 1.36 -0.12; Mo(s) 2.80 -1.13 -0.10; Mo(s) 2.03 1.43 -0.11; O(l) -0.32 2.95 2.68; O(l) 2.61 -2.92 2.84; O(l) 2.33 4.10 1.81"}, "run_times": ["a search for a fragment's layers with the learned potential PET-MAD (104 atoms): 2,762 s on 16 vCPUs (AMD EPYC).", "anneals by molecular dynamics, and relaxations with a learned potential, and not DFT (80 atoms): 121 s on one shared H100.", "relaxations with a learned potential, and not DFT, 2 runs (80 to 85 atoms): 1 to 2 s each on one shared H100.", "rev-vdW-DF2 relaxation of a slab in our DFT code, 9 runs (80 to 85 atoms): 62 to 448 s each on 16 vCPUs (AMD EPYC, Intel Xeon).", "rev-vdW-DF2 single point on a slab in our DFT code, with a search for lower electronic states, 3 runs (80 to 85 atoms): 67 to 346 s each on 16 vCPUs (AMD EPYC, Intel Xeon).", "a search for a fragment's poses with the learned potential PET-MAD (69 atoms): 295 s on 16 vCPUs (AMD EPYC).", "a search for a fragment's poses among spectators with the learned potential PET-MAD (85 atoms): 422 s on 16 vCPUs (Intel Xeon).", "r²SCAN+rVV10 single point on a slab in our DFT code, with a search for lower electronic states, 2 runs (80 to 85 atoms): 118 to 341 s each on 16 vCPUs (AMD EPYC, Intel Xeon).", "optB88-vdW single point on a slab in our DFT code, with a search for lower electronic states, 2 runs (80 to 85 atoms): 43 to 49 s each on 16 vCPUs (AMD EPYC).", "RPBE single point on a slab in our DFT code, with a search for lower electronic states, 2 runs (80 to 85 atoms): 37 to 133 s each on 16 vCPUs (AMD EPYC, Intel Xeon).", "rev-vdW-DF2 force constants of an adsorbate by finite differences in our DFT code (85 atoms): 483 s on 16 vCPUs (AMD EPYC)."]}